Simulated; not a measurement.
{"formula": "CuGa2S4", "space_group": "P-42m", "property": "surface energy and work function", "of": {"face": "(0 0 1)", "terminations": ["Cu, with 2 S at 1.34 Å beneath it as cut", "2 S, with 2 Ga at 1.40 Å beneath it as cut"]}, "method": {"name": "r²SCAN on a slab", "program": "dft", "known_error": "In our r²SCAN tests on four faces of Fe and Ni, work functions were 0.25 to 1.0 eV too low, and Fe's mean surface energy matched measurement; other magnets' are untested."}, "notes": ["The slab was started in the crystal's magnetic order, and no other was tried at the face.", "The surface stress is rough: in our test on one face of a metal, it went from 0.8 to 1.9 N/m with the mesh and the thickness.", "The cut breaks 7.7 Cu–S (2.29 Å) bonds per nm², for the two new faces together.", "The slab's two sides differ, so its energy and stress are their means, and any pair of numbers is in the order of the terminations.", "The slab is bare and stoichiometric. A learned potential (PET-OMat) chose its cut and starting positions, from which r²SCAN relaxed it, with its middle held. A reconstruction may have been missed, and no other thickness was tried."], "caution": "Some of these results are doubtful; see the notes after them.", "structure": {"cell": {"a": 5.086, "c": 5.487}, "sites": [["Cu", "1a", 0, 0, 0], ["Ga", "2f", 0.5, 0, 0.5], ["S", "4n", 0.2578, 0.2578, 0.2439]], "relaxed_in": "r²SCAN", "starting_structure": "a calculated one from the Alexandria database", "slab": {"atoms": 28, "thickness_A": 11.0, "surface_cell": {"a": 5.09, "b": 10.17, "gamma": 90.0}}}, "values": {"mean_surface_energy_J_per_m2": 0.39, "work_function_eV": [5.58, 6.39], "mean_tensile_surface_stress_averaged_over_directions_N_per_m": -0.2, "outer_atoms_move_out_from_slab_middle_A": [{"Cu": -0.92}, {"S": 0.02}]}, "ground_state": {"method": "r²SCAN", "program": "dft", "energy_above_hull_meV_per_atom": 65, "magnetic_order": "antiferromagnetic"}, "notes_on_the_results": {"notes": ["Relaxing forms new S–S bonds of 2.13 Å, and doubles the face's cell.", "The atoms of so soft a crystal can stay where the learned potential left them, with forces under the limit, so the outer atoms' moves are unsure.", "Another cut of this face gives 0.38 J/m².", "The remaining notes are on the crystal's structure and ground state.", "DFT often gives a metal weak moments that the real one lacks, so this one's may not be real."]}, "run_times": {"this_property": ["The learned potential PET-OMat, first guess at the structure, which DFT may not use (14 atoms): 9 s on 4 vCPUs (AMD EPYC).", "The learned potential PET-OMat, screening and relaxations of candidate slabs, 5 runs: from 49 s (at most 96 atoms, 1 face) to 6.3 min (at most 96 atoms, 12 faces) on 16 vCPUs (AMD EPYC), summing to 12 min.", "r²SCAN relaxation in a fixed cell, 4 runs (spin-polarised, cell with vacuum): from 1.7 min (28 atoms, 32 k-points, 5 steps) to 5.5 min (84 atoms, 16 k-points, 9 steps) on 16 vCPUs, summing to 13 min.", "r²SCAN single point, 7 runs (spin-polarised): from 71 s (28 atoms, 390 k-points) to 8.6 min (56 atoms, 40 k-points, cell with vacuum) on 16 vCPUs (Intel Xeon), summing to 27 min.", "Together these used 14 vCPU-hours.", "These runs were for 4 cuts of its faces together."]}}